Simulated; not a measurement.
{"formula": "Cs4La3AcTe8", "space_group": "R-3m", "property": "Bader charges", "method": {"name": "r²SCAN+rVV10, with Bader's analysis of the density", "program": "our DFT code", "known_error": "In our tests on over 100 crystals, our DFT code's and VASP's mean charges of an element differed by 0.01 e in the median, and by about 0.3 e at most, in perchlorates, where our DFT code's match a calculation with all the electrons."}, "notes": ["A Bader charge is not an oxidation state: in a salt it's usually smaller, and in an alloy it also counts how the atoms share the space.", "Our own script averages the atoms' charges, and gives any maximum of the density on a bond between two like atoms of a non-metal or metalloid to those atoms.", "The values leave out spin–orbit coupling.", "The remaining notes are on the crystal's structure and ground state.", "The gap in r²SCAN+rVV10 is typically 20 to 30% too narrow, by our tests.", "With spin–orbit coupling a gap in r²SCAN+rVV10 is usually too narrow, so it needn't be nearer the real one than the gap without."], "values": {"mean_charges_e": {"Cs": 0.76, "La": 1.77, "Ac": 1.92, "Te": -1.29}, "mean_basin_volumes_Å3": {"Cs": 41.4, "La": 24.2, "Ac": 27.7, "Te": 53.6}}, "structure": {"cell": {"a": 9.529, "c": 26.588}, "sites": [["Cs", "3a", 0, 0, 0], ["Cs", "9e", 0.5, 0, 0], ["La", "9d", 0.5, 0, 0.5], ["Ac", "3b", 0, 0, 0.5], ["Te", "6c", 0, 0, 0.2325], ["Te", "18h", 0.1633, 0.8367, 0.0997]], "relaxed_in": "r²SCAN+rVV10", "starting_structure": "a calculated one from the Alexandria database"}, "ground_state": {"method": "r²SCAN+rVV10", "program": "our DFT code", "energy_above_hull_meV_per_atom": 2, "magnetic_order": "none"}, "run_times": {"this_property": ["Our DFT code, r²SCAN+rVV10 single point with Bader charges (16 atoms, 4×4×4 k-mesh): 2.2 min on 4 vCPUs (Intel Xeon)."]}}